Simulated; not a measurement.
{"formula": "Sc2Se2S", "space_group": "C2/m", "property": "orbital make-up of the electronic states", "method": {"name": "r²SCAN, with Löwdin's projections of the states", "program": "our DFT code", "known_error": "In our tests on 61 crystals, our DFT code and VASP agreed within 0.05 eV on a centre and 1 point on a share nine times in ten, but another choice of orbitals often changes a share by 10 to 60% of itself, and typically moves a centre by 0.1 eV, or by 0.3 for an early metal's d and 0.7 for a metal's p."}, "notes": ["Our DFT code projects the states on free atoms' orbitals, made orthogonal by Löwdin's method, and our own script averages over energy, so counts and shares are approximate.", "A shell's centre is the mean energy of the middle 80% of its filled states, over all its element's atoms, and its marks are the means around their 10% and 90% points. Its count includes its share of the bonds, so a formally empty shell has one too.", "Energies are from the valence-band top, and states are counted down to −17 eV. A shell may have gaps between its marks, so its centre is a mean and needn't be a level. Weight in a distant band can pull a mark far out, and the centre too.", "The shares of the highest filled and the lowest empty state are means over any states that are degenerate with them. Those within 0.3 eV can differ, since a flatter band nearby can outweigh that state.", "The rest of the states lies in shells that aren't named, such as most elements' outer s, or in no orbital, as between the atoms. Most metals' empty p shells aren't projected on, so their neighbours' counts and shares take in part of that weight.", "The d shell of Sc is wide enough to take in part of the neighbours' states, so its weight in the filled states can be too high.", "These states are calculated without spin–orbit coupling, which would split Se 4p."], "values": {"filled_shells": {"Sc 3d": {"electrons_per_atom": 1.6, "centre_eV": null, "lower_mark_eV": null, "upper_mark_eV": -1.3}, "Se 4p": {"electrons_per_atom": 4.7, "centre_eV": -2.22, "lower_mark_eV": -3.8, "upper_mark_eV": -0.9}, "S 3p": {"electrons_per_atom": 4.8, "centre_eV": -2.63, "lower_mark_eV": -3.9, "upper_mark_eV": -1.2}}, "shares_within_0.3_eV_of_the_valence_band_top_percent": {"Se 4p": 70, "S 3p": 23, "Sc 3d": 5, "the rest": 2}, "shares_within_0.3_eV_of_the_conduction_band_bottom_percent": {"Sc 3d": 90, "Se 4p": 4, "S 3p": 1, "the rest": 5}, "shares_of_the_highest_filled_state_percent": {"Se 4p": 75, "S 3p": 24, "the rest": 1}, "shares_of_the_lowest_empty_state_percent": {"Sc 3d": 92, "Se 4p": 3, "S 3p": 1, "the rest": 5}}, "structure": {"cell": {"a": 6.526, "b": 11.458, "c": 6.487, "beta": 107.19}, "sites": [["Sc", "2a", 0, 0, 0], ["Sc", "2d", 0, 0.5, 0.5], ["Sc", "4g", 0, 0.3375, 0], ["Se", "8j", 0.2423, 0.164, 0.2519], ["S", "4i", 0.2745, 0, 0.7683]], "relaxed_in": "r²SCAN", "starting_structure": "a calculated one, made by putting other elements into a structure from the Materials Project or the Crystallography Open Database and relaxing it with the learned potential PET-OMat"}, "ground_state": {"method": "r²SCAN", "program": "our DFT code", "energy_above_hull_meV_per_atom": 8, "magnetic_order": "none"}, "notes_on_the_results": {"notes": ["Part of Sc 3d lies far down, among the s bands, which pull its lower mark down to −8.7 eV, and can pull its centre too, which comes out at −2.66 eV, so neither is given as a value.", "The remaining notes are on the crystal's structure and ground state.", "At its size, the gap in r²SCAN is typically 20 to 40% too narrow, by our tests, and can be under half the real one."]}, "run_times": {"this_property": ["Our DFT code, r²SCAN single point with density of states (10 atoms, 100 k-points, 900-point k-mesh for the density of states): 22 s on 16 vCPUs (Intel Xeon)."]}}